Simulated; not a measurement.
{"formula": "KNaSO4", "space_group": "P-3m1", "property": "surface energy and band edges", "of": {"face": "(1 0 -1 1)", "termination": "half a plane of K2Na, with O at 0.36 Å beneath it as cut"}, "method": {"name": "r²SCAN on a slab", "program": "dft"}, "notes": ["The cut leaves half of one plane on each side, and a face that ends in a whole plane can have very different values.", "The cut breaks 20.7 K–O (2.82 to 3.00 Å) and 16.6 Na–O (2.36 to 3.23 Å) bonds per nm², for the two new faces together.", "The slab is bare and stoichiometric. A learned potential (PET-OMat) chose its cut and starting positions, from which r²SCAN relaxed it, with its middle held.", "The remaining notes are on the crystal's structure and ground state.", "A real form can lie above another if it is made at high pressure or temperature. DFT can also misrank two forms, as r²SCAN puts rutile above anatase, and hcp Co above bcc.", "The gap in r²SCAN is typically 20 to 30% too narrow, by our tests."], "caution": "Some of these results are doubtful; see the notes after them.", "values": {"surface_energy_J_per_m2": null, "ionisation_energy_eV": null, "electron_affinity_eV": null}, "structure": {"cell": {"a": 5.584, "c": 7.15}, "sites": [["K", "2d", "1/3", "2/3", 0.1629], ["Na", "1a", 0, 0, 0], ["Na", "1b", 0, 0, 0.5], ["S", "2d", "1/3", "2/3", 0.7175], ["O", "2d", "1/3", "2/3", 0.5139], ["O", "6i", 0.1888, 0.8112, 0.7912]], "relaxed_in": "r²SCAN", "starting_structure": "a calculated one from the Materials Project", "slab": {"atoms": 140, "thickness_A": 20.0, "surface_cell": {"a": 9.07, "b": 11.17, "gamma": 107.9}}}, "ground_state": {"method": "r²SCAN", "program": "dft", "energy_above_hull_meV_per_atom": 34, "magnetic_order": "none"}, "notes_on_the_results": {"notes": ["More than 3.5 Å below the face, neighbouring atoms move 0.8 Å against each other as the slab relaxes, so it may no longer be a piece of this crystal. So its figures are unreliable, and none is given as a value.", "The remaining notes are on the crystal's structure and ground state.", "Another structure of this formula, one from the Materials Project in space group P3m1, lies 20 meV per atom below the crystal."], "on_the_method": {"known_error": "None applies, since it gives no value."}}, "run_times": {"this_property": ["The learned potential PET-OMat, first guess at the structure, which DFT may not use (14 atoms): 9 s on 4 vCPUs (AMD EPYC).", "The learned potential PET-OMat, screening and relaxations of candidate slabs, 3 runs (at most 128 atoms): from 3.4 min (1 face) to 13 min (12 faces) on 16 vCPUs (Intel Xeon), summing to 23 min.", "r²SCAN relaxation in a fixed cell, 6 runs (cell with vacuum): from 20 s (56 atoms, 6 k-points, 7 steps) to 1.9 min (140 atoms, 4 k-points, 13 steps) on 16 vCPUs (AMD EPYC), summing to 5.1 min.", "r²SCAN single point, 6 runs (cell with vacuum): from 17 s (56 atoms, 8 k-points) to 44 s (140 atoms, 6 k-points) on 16 vCPUs (AMD EPYC), summing to 2.9 min.", "r²SCAN single point, 4 runs: from 13 s (14 atoms, 72 k-points) to 47 s (28 atoms, 36 k-points) on 4 vCPUs (Intel Xeon), summing to 1.9 min.", "r²SCAN single point with band energies, 3 runs (cell with vacuum): from 84 s (140 atoms, 6 k-points, bands at 14 k-points) to 95 s (84 atoms, 8 k-points, bands at 18 k-points) on 16 vCPUs, summing to 4.5 min.", "r²SCAN single point with band energies (14 atoms, 36 k-points, bands at 1 k-point): 5 s on 4 vCPUs (Intel Xeon).", "HSE06 single point with band energies (14 atoms, 36 k-points, bands at 2 k-points): 9 s on 16 vCPUs (AMD EPYC).", "HSE06 single point (56 atoms, 3 k-points, cell with vacuum): 28 s on 16 vCPUs (AMD EPYC).", "Together these used 9.8 vCPU-hours.", "These runs were for 3 cuts of its faces together."]}}